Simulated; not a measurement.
{"formula": "TlNdAg2S3", "space_group": "Pnma", "property": "relaxed structure and formation energy", "method": {"name": "r²SCAN", "program": "our DFT code", "known_error": "On compounds of trivalent lanthanides with 4f in the core in our tests, it missed measured volumes by 1.5% and five formation enthalpies by 0.1 eV per atom on average. Its competing phases and elements may have used any of our builds. Put on one zero, their energies agreed within 0.13 meV per atom in nine of ten, but about one magnetic run in fifty ended in another state."}, "notes": ["A learned potential took the relaxation's first steps, and DFT finished it. No distortion of lower symmetry was looked for, except any that an order of spins or orbitals brings, so the crystal may be unstable against one.", "The values with spin–orbit coupling rest on a further run, with no atom moved. All the others leave it out. In our tests on six compounds, our DFT code and VASP differed by 0.01 eV per atom on average in the coupling's effect on the formation energy.", "The hull is built from a list of measured and predicted phases of these elements, in the same method. Most of those were relaxed by a learned potential and then loosely by DFT, which in a few left the potential's cell as it was.", "A label such as Ag1 counts that element's sites, in the structure's order.", "Our list of phases has no other structure of this formula, so none was compared.", "Nd is calculated as trivalent, with its 4f electrons held in the core, so their moment and levels are left out. Its PAW file is pslibrary's, regenerated with an added f projector that was set by agreement with VASP.", "Holding 4f in the core leaves false steps in formation energy from one lanthanide to the next. The energy above the hull mostly cancels these steps. A frozen 4f shell overstates the lanthanides' contraction. In our r²SCAN tests against measured cells, insulators' volumes were typically 2% too large with Pr or Nd and 1 to 2% too small with Dy to Tm, against 0.5% too large with Y, La or Lu.", "r²SCAN puts Cu's and Ag's filled d levels too high, so such a compound's gap is typically 0.6 to 1.1 eV too narrow, and can close.", "Its values with spin–orbit coupling are our DFT code's without it, plus the changes that VASP finds in r²SCAN, since our DFT code can't add it with our PAW files that hold 4f electrons in the core."], "structure": {"cell": {"a": 13.887, "b": 4.188, "c": 11.47}, "sites": [["Tl", "4c", 0.2305, 0.25, 0.0443], ["Ag", "4c", 0.1733, 0.25, 0.7743], ["Ag", "4c", 0.4629, 0.25, 0.5885], ["Nd", "4c", 0.0208, 0.25, 0.3365], ["S", "4c", 0.0985, 0.25, 0.5683], ["S", "4c", 0.3551, 0.25, 0.7671], ["S", "4c", 0.4109, 0.25, 0.3733]], "relaxed_in": "r²SCAN", "before_relaxation": {"source": "a measured one from the Crystallography Open Database", "space_group": "Pnma", "cell": {"a": 13.814, "b": 4.165, "c": 11.401}, "sites": [["Tl", "4c", 0.2308, 0.25, 0.0426], ["Ag", "4c", 0.1747, 0.25, 0.7719], ["Ag", "4c", 0.4635, 0.25, 0.5887], ["Nd", "4c", 0.0209, 0.25, 0.3373], ["S", "4c", 0.0974, 0.25, 0.5677], ["S", "4c", 0.356, 0.25, 0.7687], ["S", "4c", 0.4112, 0.25, 0.3726]]}}, "values": {"formation_energy_eV_per_atom": -1.023, "energy_above_hull_meV_per_atom": 0, "band_gap_eV": 1.78, "gap_is_direct": true, "least_direct_gap_eV": 1.78, "density_g_per_cm3": 6.58, "volume_Å3_per_atom": 23.83, "magnetic_order_without_4f_moments": "none", "formation_energy_with_spin_orbit_eV_per_atom": -1.002, "band_gap_with_spin_orbit_eV": 1.71, "least_direct_gap_with_spin_orbit_eV": 1.71, "dimensions_of_bonding": 3, "is_polar": false, "nearest_neighbours_Å": {"Ag–S": 2.53, "Nd–S": 2.83, "Tl–S": 3.18}, "neighbours": {"Tl": "7 S at 3.18 to 3.62 Å and 5 Ag (1 at 3.20, 2 at 3.44 and 2 at 3.62 Å)", "Ag1": "4 S (1 at 2.53, 1 at 2.58 and 2 at 2.65 Å), 3 Tl (1 at 3.20 and 2 at 3.62 Å), 1 Ag at 3.32 Å and 2 Nd at 3.64 Å [AgS₄ tetrahedron, angles 102 to 117°]", "Ag2": "4 S (1 at 2.54, 1 at 2.57 and 2 at 2.77 Å), 3 Ag (2 at 3.09 and 1 at 3.32 Å), 2 Tl at 3.44 Å and 2 Nd at 3.54 Å [AgS₄ tetrahedron, angles 98 to 128°]", "Nd": "6 S at 2.83 to 2.89 Å and 4 Ag (2 at 3.54 and 2 at 3.64 Å) [NdS₆ octahedron, angles 82 to 96°]", "S1": "1 Ag at 2.58 Å, 3 Nd (1 at 2.87 and 2 at 2.89 Å) and 2 Tl at 3.18 Å", "S2": "2 Ag at 2.53 and 2.54 Å (128° apart), 2 Nd at 2.83 Å and 3 Tl (2 at 3.51 and 1 at 3.62 Å)", "S3": "5 Ag (1 at 2.57, 2 at 2.65 and 2 at 2.77 Å), 1 Nd at 2.85 Å and 2 Tl at 3.48 Å"}, "lowest_mixture_of_other_formulas": [{"formula": "TlAg5S3", "space_group": "P6_3/mcm", "share_of_atoms": 0.514, "formation_energy_eV_per_atom": -0.2, "structure_is_from": "our own calculations"}, {"formula": "TlNdS2", "space_group": "R-3m", "share_of_atoms": 0.343, "formation_energy_eV_per_atom": -1.685, "structure_is_from": "the Materials Project"}, {"formula": "Nd2S3", "space_group": "Pnma", "share_of_atoms": 0.143, "formation_energy_eV_per_atom": -2.39, "structure_is_from": "the Materials Project"}], "energy_above_that_mixture_meV_per_atom": -1}, "measured": ["Measured at 296 K: a = 13.814 Å, b = 4.165 Å and c = 11.401 Å (Assoud et al., Journal of Solid State Chemistry, 2017; COD 1560256). The relaxed volume is 1.7% larger. In the measured cell, the relaxed fractional coordinates put every atom within 0.04 Å of its measured place.", "Measured: volume 23.43 Å³/atom (296 K, diffraction)."], "notes_on_the_results": {"notes": ["Through its 7 S, Tl shares faces with 2 Tl and 1 Ag, edges with 5 Ag and 4 Nd, and corners with 4 Tl, 5 Ag and 6 Nd. Through its 4 S, Ag1 shares a face with 1 Tl, edges with 2 Tl, 1 Ag and 2 Nd, and corners with 2 Tl, 7 Ag (Ag–S–Ag 104 to 161°) and 3 Nd. Through its 4 S, Ag2 shares edges with 3 Tl, 3 Ag and 2 Nd, and corners with 3 Tl, 7 Ag (Ag–S–Ag 98 to 161°) and 1 Nd. Through its 6 S, Nd shares edges with 4 Tl, 4 Ag and 4 Nd, and corners with 6 Tl and 4 Ag.", "The formation energy is relative to hcp Tl, fcc Ag, double hcp Nd and orthorhombic S₈.", "The relaxed crystal is itself among the listed phases, and the Materials Project or the COD lists a sample in its space group.", "No moments survive from a start with parallel spins.", "The band gap is direct, at Γ.", "In VASP's r²SCAN, the gap with spin–orbit coupling is 1.71 eV, against 1.78 eV without it."]}, "run_times": {"relaxation_and_ground_state": ["The learned potential PET-OMat, first guess at the structure, which DFT may not use (28 atoms): 9 s on 4 vCPUs (AMD EPYC).", "Our DFT code, r²SCAN single point (28 atoms, 20 k-points, spin-polarised): 40 s on 4 vCPUs (AMD EPYC).", "Our DFT code, r²SCAN single point (28 atoms, 56 k-points): 21 s on 16 vCPUs (AMD EPYC).", "Our DFT code, r²SCAN relaxation (28 atoms, 20 k-points, 5 steps): 16 s on 16 vCPUs (AMD EPYC).", "Our DFT code, r²SCAN single point with band energies (28 atoms, 20 k-points, bands at 45 k-points): 22 s on 16 vCPUs (AMD EPYC).", "Our DFT code, r²SCAN single point with band energies (28 atoms, 20 k-points, bands at 4 k-points): 33 s on 4 vCPUs (AMD EPYC)."]}}